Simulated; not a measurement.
{"formula": "Y2N", "space_group": "P-3m1", "property": "plasma frequency and Fermi velocity", "method": {"name": "r²SCAN+rVV10", "program": "The DFT code and BoltzTraP2 26.3.1", "known_error": "In our tests on 28 metals, its plasma frequencies missed the measured ones by 13% in the median and were mostly too high, most of all in the magnets Fe and FeSn, at 1.7 and 2.6 times the measured."}, "notes": ["BoltzTraP2 interpolated the bands from 182 irreducible k-points. The sums over the Fermi surface are at 300 K, without spin–orbit coupling. The plasma frequency is Drude's, unscreened. All electrons are taken to have one mean free path λ, which isn't calculated. Correlations that make electrons heavier are left out.", "These are the figures of the magnetic order that is given, and can change much with that order."], "caution": "The crystal's structure or ground state is in some doubt; see the notes after the results.", "values": {"plasma_frequency_eV": 2.42, "rms_fermi_velocity_1e5_m_per_s": 3.27, "resistivity_times_mean_free_path_1e-16_ohm_m2": 29.5, "lowest_plasma_frequency_eV": 2.06, "highest_plasma_frequency_eV": 2.59, "resistivity_times_mean_free_path_along_best_axis_1e-16_ohm_m2": 27.5, "resistivity_times_mean_free_path_along_worst_axis_1e-16_ohm_m2": 34.5}, "structure": {"cell": {"a": 3.508, "c": 5.889}, "sites": [["Y", "2d", "1/3", "2/3", 0.2257], ["N", "1a", 0, 0, 0]], "relaxed_in": "r²SCAN+rVV10", "starting_structure": "a calculated one from the Alexandria database"}, "ground_state": {"method": "r²SCAN+rVV10", "program": "dft", "energy_above_hull_meV_per_atom": 65, "magnetic_order": "antiferromagnetic"}, "notes_on_the_results": {"notes": ["The plasma frequency is 2.59 eV in the ab plane and 2.06 along c, with a root mean square of 2.42. On their own k-mesh, these sums have 0.44 states per eV and atom at the Fermi level.", "The resistivity times λ is 27.5 × 10⁻¹⁶ Ω m² in the ab plane and 34.5 along c, with a harmonic mean of 29.5.", "The remaining notes are on the crystal's structure and ground state.", "Only some starts reach its moments, and DFT often gives such a metal moments that the real one lacks, so this one's may not be real."]}, "run_times": {"this_property": ["r²SCAN+rVV10 single point with band energies, 3 runs (6 atoms, 960 k-points, spin-polarised): from 11 s (bands at 77 k-points) to 13 s (bands at 320 k-points) on 16 vCPUs (AMD EPYC), summing to 36 s.", "BoltzTraP2, band interpolation and Boltzmann transport, 2 runs (6 atoms, 4 bands): 3 s (77 irreducible k-points) and 4 s (182 irreducible k-points) on 4 vCPUs (AMD EPYC).", "Together these used 10 vCPU-minutes."]}}